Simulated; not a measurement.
{"formula": "CaSbF5", "space_group": "Cc", "property": "effective masses", "method": {"name": "r²SCAN without spin–orbit coupling or phonons, as the bare bands' conductivity masses, averaged over each edge's carriers at 300 K", "program": "The DFT code and BoltzTraP2 26.3.1"}, "notes": ["A carrier's mass is the harmonic mean over directions.", "The distance to the next band is the least at one k-point, among the states within 0.1 eV of the edge.", "Spin–orbit coupling on its heavy atoms can change the masses markedly.", "Values are capped at 50 mₑ. A heavier mass is only rough, and the interpolation's noise can make it far too light.", "Coordinates of k are in the reciprocal axes of the conventional cell.", "The remaining notes are on the crystal's structure and ground state.", "The gap of a halide in r²SCAN is typically 25 to 35% too narrow, by our tests."], "caution": "Some of these results are doubtful; see the notes after them.", "values": {"electron_mass_mₑ": 1.1, "electron_masses_by_direction_mₑ": {"along b": 0.84, "at 7° from c": 1.1, "at 7° from the normal to the bc plane": 1.6}, "electron_density_of_states_mass_mₑ": 1.7, "effective_density_of_conduction_states_at_300_K_per_cm3": 5.7e+19, "conduction_bottom_at": "zone-boundary point k = (0.5, 0.5, 0)", "distance_to_the_next_conduction_band_eV": 0.76, "hole_mass_mₑ": 5.8, "hole_masses_by_direction_mₑ": {"along c": 2.0, "normal to the bc plane": "over 50", "along b": "over 50"}, "hole_density_of_states_mass_mₑ": 16, "effective_density_of_valence_states_at_300_K_per_cm3": 1.7e+21, "valence_top_at": "zone-boundary point k = (1, 0, 0)", "distance_to_the_next_valence_band_eV": 0.14}, "structure": {"cell": {"a": 8.474, "b": 6.853, "c": 8.443, "beta": 108.54}, "sites": [["Ca", "4a", 0, 0.004, 0], ["Sb", "4a", 0.013, 0.4553, 0.7748], ["F", "4a", 0.0238, 0.1218, 0.7555], ["F", "4a", 0.2315, 0.4982, 0.9798], ["F", "4a", 0.2614, 0.0775, 0.1513], ["F", "4a", 0.4438, 0.1604, 0.4586], ["F", "4a", 0.4496, 0.2149, 0.8578]], "relaxed_in": "r²SCAN", "starting_structure": "a calculated one from the Materials Project"}, "ground_state": {"method": "r²SCAN", "program": "dft", "energy_above_hull_meV_per_atom": 61, "magnetic_order": "none"}, "notes_on_the_results": {"notes": ["Holes, whose edge lies at the zone-boundary point k = (1, 0, 0): 2.03 mₑ along c, 87 normal to the bc plane and 100 along b, with a harmonic mean of 5.85. Their density-of-states mass, with all bands and valleys, is 16.5 mₑ. At the edge's own wavevector, the next band lies 0.34 eV lower. Among the states within 0.1 eV of the edge, that vertical distance falls to about 0.14 eV.", "The remaining notes are on the crystal's structure and ground state.", "The crystal's relaxation began in space group P1 with 14 atoms in the primitive cell, and ended within 0.03 Å of the higher symmetry of space group Cc.", "Another structure of this formula, one from the Materials Project in space group Cmcm, lies 51 meV per atom below the crystal."], "on_the_method": {"known_error": "We have no test on bands as narrow as its holes', whose masses depend strongly on the functional, and whose real carriers often hop as small polarons, while in our tests the electrons' masses of 12 semiconductors were 8% off HSE06's."}}, "run_times": {"this_property": ["r²SCAN single point with band energies, 5 runs (14 atoms, 48 k-points): from 21 s (bands at 141 k-points) to 47 s (bands at 320 k-points) on 16 vCPUs, summing to 2.9 min.", "r²SCAN single point with band energies (14 atoms, 48 k-points, bands at 1 k-point): 20 s on 4 vCPUs (Intel Xeon).", "BoltzTraP2, band interpolation and Boltzmann transport (14 atoms, 3 bands, 671 irreducible k-points): 12 s on 4 vCPUs (AMD EPYC).", "Together these used 49 vCPU-minutes."]}}